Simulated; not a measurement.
{"formula": "K2Se5S4", "space_group": "P1", "property": "electric field gradients and quadrupole couplings", "method": {"name": "r²SCAN+rVV10", "program": "dft", "known_error": "In our tests on 74 crystals, 83 quadrupole couplings of various elements lay typically 10% from the measured ones, and within 25% four times in five, though small ones can be far off."}, "notes": ["The gradients are for atoms at rest. Vzz is the tensor's principal value of largest size. A coupling is the size of eQVzz/h, for the isotope's tabulated quadrupole moment Q (Stone, IAEA, INDC(NDS)-0833, 2021). A site's number counts its element's sites in the structure's order.", "The remaining notes are on the crystal's structure and ground state.", "The gap in r²SCAN+rVV10 is typically 20 to 30% too narrow, by our tests."], "caution": "Some of these results are doubtful; see the notes after them.", "structure": {"cell": {"a": 6.326, "b": 6.193, "c": 9.139, "alpha": 91.12, "beta": 98.71, "gamma": 115.27}, "sites": [["K", "1a", 0, 0, 0], ["K", "1a", 0.4042, 0.8918, 0.578], ["Se", "1a", 0.3131, 0.5304, 0.2074], ["Se", "1a", 0.4018, 0.7842, -0.0339], ["Se", "1a", 0.6108, 0.4478, 0.116], ["Se", "1a", 0.6545, 0.1531, 0.2595], ["Se", "1a", 0.8777, 0.8083, 0.6421], ["S", "1a", 0.1493, 0.4728, 0.8022], ["S", "1a", 0.2213, 0.2273, 0.3825], ["S", "1a", 0.8304, 0.4955, 0.7702], ["S", "1a", 0.9728, 0.3161, 0.4471]], "relaxed_in": "r²SCAN+rVV10", "starting_structure": "a calculated one from the Alexandria database"}, "values": {"sites": {"K1": {"Vzz_1e21_V_per_m2": -0.69, "asymmetry": 0.74, "Vzz_axis": "at 16° to its shortest bond (to Se)", "isotope": "39K", "quadrupole_coupling_size_MHz": 1.0, "highest_NQR_line_MHz": 0.545}, "K2": {"Vzz_1e21_V_per_m2": -2.26, "asymmetry": 0.5, "Vzz_axis": "towards a neighbouring Se", "isotope": "39K", "quadrupole_coupling_size_MHz": 3.3, "highest_NQR_line_MHz": 1.72}, "Se1": {"Vzz_1e21_V_per_m2": -69.3, "asymmetry": 0.28}, "Se2": {"Vzz_1e21_V_per_m2": 46.8, "asymmetry": 0.66}, "Se3": {"Vzz_1e21_V_per_m2": -60.7, "asymmetry": 0.41}, "Se4": {"Vzz_1e21_V_per_m2": -53.0, "asymmetry": 0.5}, "Se5": {"Vzz_1e21_V_per_m2": 67.2, "asymmetry": 0.1}, "S1": {"Vzz_1e21_V_per_m2": -26.1, "asymmetry": 0.51, "isotope": "33S", "quadrupole_coupling_size_MHz": 43.7, "highest_NQR_line_MHz": 22.8}, "S2": {"Vzz_1e21_V_per_m2": -21.0, "asymmetry": 0.91, "isotope": "33S", "quadrupole_coupling_size_MHz": 35.2, "highest_NQR_line_MHz": 19.9}, "S3": {"Vzz_1e21_V_per_m2": -24.8, "asymmetry": 0.64, "isotope": "33S", "quadrupole_coupling_size_MHz": 41.7, "highest_NQR_line_MHz": 22.2}, "S4": {"Vzz_1e21_V_per_m2": -24.9, "asymmetry": 0.53, "isotope": "33S", "quadrupole_coupling_size_MHz": 41.7, "highest_NQR_line_MHz": 21.8}}}, "ground_state": {"method": "r²SCAN+rVV10", "program": "dft", "energy_above_hull_meV_per_atom": 69, "magnetic_order": "none"}, "notes_on_the_results": {"notes": ["Where the asymmetry is near 1, Vzz's sign and axis say little.", "The remaining notes are on the crystal's structure and ground state.", "The crystal's relaxation moved far from the starting structure."]}, "run_times": {"this_property": ["r²SCAN+rVV10 single point with electric field gradients (11 atoms, 144 k-points): 37 s on 16 vCPUs (Intel Xeon)."]}}